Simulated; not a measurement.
{"formula": "NaMgCl3", "space_group": "R-3", "property": "infrared spectrum", "method": {"name": "r²SCAN, from the harmonic vibrations at Γ and the Born charges", "program": "dft", "known_error": "In our tests of r²SCAN on 200 measured infrared and Raman lines of 41 crystals, half of the frequencies were within 1.6% and nine in ten within 7%, soft ones worst, but no intensity was compared with a measurement."}, "notes": ["By symmetry, the optical modes are 5Ag + 5Eg, seen in Raman spectra alone; and 4Au + 4Eu, seen in infrared spectra alone.", "Only a few kinds of bond are examined in naming a mode's motion, so it may also stretch others.", "The lines are at their harmonic, transverse frequencies. Stability away from Γ wasn't calculated. Intensities are areas, averaged over directions and for a mole of the formula as it's written. A relative one has the largest as 100, and is null where symmetry forbids the line. Brackets give the direction of the field that is absorbed. Only the main shares of the kinetic energy are given.", "The remaining notes are on the crystal's structure and ground state.", "The gap of a halide in r²SCAN is typically 25 to 35% too narrow, by our tests."], "caution": "The crystal's structure or ground state is in some doubt; see the notes after the results.", "values": {"infrared_active_lines": 8, "strongest_line_cm-1": 247, "its_intensity_km_per_mol": 575, "total_intensity_km_per_mol": 997, "highest_polar_longitudinal_frequency_cm-1": 363, "lines": [{"frequency_cm-1": 97, "symmetry": "Eg", "relative_intensity": null, "raman_active": true, "kinetic_energy": "Cl 97%"}, {"frequency_cm-1": 101, "symmetry": "Ag", "relative_intensity": null, "raman_active": true, "kinetic_energy": "Cl 60%, Na 36%"}, {"frequency_cm-1": 112, "symmetry": "Au (∥ c)", "relative_intensity": 7, "raman_active": false, "kinetic_energy": "Cl 77%, Na 21%"}, {"frequency_cm-1": 127, "symmetry": "Eu (⊥ c)", "relative_intensity": 9, "raman_active": false, "kinetic_energy": "Cl 82%"}, {"frequency_cm-1": 143, "symmetry": "Eg", "relative_intensity": null, "raman_active": true, "kinetic_energy": "Na 64%, Cl 27%"}, {"frequency_cm-1": 148, "symmetry": "Eu (⊥ c)", "relative_intensity": 3, "raman_active": false, "kinetic_energy": "Na 48%, Cl 41%"}, {"frequency_cm-1": 150, "symmetry": "Ag", "relative_intensity": null, "raman_active": true, "kinetic_energy": "Cl 42%, Mg 40%, Na 18%"}, {"frequency_cm-1": 155, "symmetry": "Eg", "relative_intensity": null, "raman_active": true, "kinetic_energy": "Cl 94%"}, {"frequency_cm-1": 167, "symmetry": "Ag", "relative_intensity": null, "raman_active": true, "kinetic_energy": "Cl 44%, Na 42%"}, {"frequency_cm-1": 184, "symmetry": "Au (∥ c)", "relative_intensity": 18, "raman_active": false, "kinetic_energy": "Na 59%, Cl 41%"}, {"frequency_cm-1": 196, "symmetry": "Eu (⊥ c)", "relative_intensity": 9, "raman_active": false, "kinetic_energy": "Cl 77%, Na 22%"}, {"frequency_cm-1": 224, "symmetry": "Eg", "relative_intensity": null, "raman_active": true, "kinetic_energy": "Cl 49%, Na 27%, Mg 23%"}, {"frequency_cm-1": 231, "symmetry": "Au (∥ c)", "relative_intensity": 0, "raman_active": false, "kinetic_energy": "Cl 98%"}, {"frequency_cm-1": 239, "symmetry": "Ag", "relative_intensity": null, "raman_active": true, "kinetic_energy": "Cl 80%, Mg 16%", "motion": "stretches Mg–Cl"}, {"frequency_cm-1": 247, "symmetry": "Eu (⊥ c)", "relative_intensity": 100, "raman_active": false, "kinetic_energy": "Mg 69%, Cl 30%", "motion": "stretches Mg–Cl"}, {"frequency_cm-1": 249, "symmetry": "Ag", "relative_intensity": null, "raman_active": true, "kinetic_energy": "Cl 73%, Mg 27%", "motion": "stretches Mg–Cl"}, {"frequency_cm-1": 284, "symmetry": "Eg", "relative_intensity": null, "raman_active": true, "kinetic_energy": "Mg 66%, Cl 33%", "motion": "stretches Mg–Cl"}, {"frequency_cm-1": 310, "symmetry": "Au (∥ c)", "relative_intensity": 27, "raman_active": false, "kinetic_energy": "Mg 82%", "motion": "stretches Mg–Cl"}]}, "structure": {"cell": {"a": 6.514, "c": 18.583}, "sites": [["Na", "6c", 0, 0, 0.147], ["Mg", "6c", 0, 0, 0.3393], ["Cl", "18f", 0.0096, 0.3715, 0.9233]], "relaxed_in": "r²SCAN", "starting_structure": "a calculated one from the Materials Cloud three-dimensional crystals database, as copied in the data set Massive Atomic Diversity"}, "ground_state": {"method": "r²SCAN", "program": "dft", "energy_above_hull_meV_per_atom": 6, "magnetic_order": "none"}, "notes_on_the_results": {"notes": ["The Born charges, as means over directions and each element's atoms, are 1.14 for Na, 2.09 for Mg and −1.08 for Cl. A line's dipole needn't follow from the mean Born charges, since their principal values run from −1.32 to −0.74 for Cl.", "The remaining notes are on the crystal's structure and ground state.", "Only estimates put some other structures of this formula higher, so one may still be lower. They rest partly on a stored DFT result in the DFT code's r²SCAN+rVV10, shifted by a fit to the scale of the DFT code's r²SCAN, and partly on structures that a learned potential relaxed, and DFT didn't."]}, "run_times": {"this_property": ["r²SCAN DFPT Γ-point phonons, permittivity and Born charges with their ground state (10 atoms, 50 k-points, further k-points of its own for the field's response): 14 s on 16 vCPUs (AMD EPYC)."]}}